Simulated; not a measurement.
{"formula": "Li2TeO3", "space_group": "C2/c", "property": "electronic permittivity and Born charges", "method": {"name": "HSE06 perturbation theory, with the ions held, on the structure from r²SCAN+rVV10", "program": "dft", "known_error": "In our tests of HSE06 on 19 crystals without moments, the electronic permittivity was typically 2% from the measured one, and at worst 35% too low."}, "notes": ["The indices and the reflectance, at normal incidence, hold well below the gap and above the vibrations, and the polarisability is by Clausius and Mossotti's relation. A single permittivity is a mean over directions, and the single index and the reflectance follow from the mean electronic permittivity. The principal indices are listed lowest first, and the birefringence is their spread.", "Tensors have x along a and y in the plane of a and b, and a Born tensor is that of the atom at its site's listed position, with a row for each direction of the field. An element's sites are numbered in the structure's order.", "The structure's stability wasn't tested in HSE06.", "The values leave out spin–orbit coupling.", "The remaining notes are on the crystal's structure and ground state.", "The gap in r²SCAN+rVV10 is typically 20 to 30% too narrow, by our tests."], "values": {"electronic_permittivity": 3.06, "refractive_index": 1.75, "principal_refractive_indices": [1.678, 1.767, 1.797], "birefringence": 0.119, "reflectance_below_the_gap": 0.074, "electronic_polarisability_Å3_per_formula_unit": 7.65, "electronic_permittivity_tensor": [[3.18, 0, -0.14], [0, 3.12, 0], [-0.14, 0, 2.87]], "born_charges_e": [{"site": "Li1", "mean": 1.11, "tensor": [[1.09, -0.17, 0.02], [0.14, 1.17, 0.09], [-0.01, 0.04, 1.07]]}, {"site": "Li2", "mean": 1.11, "tensor": [[1.06, -0.17, 0.02], [0.16, 1.12, 0.11], [-0.03, 0.05, 1.15]]}, {"site": "Te", "mean": 2.76, "tensor": [[3.19, -0.07, -0.31], [-0.17, 2.81, 0.12], [-0.39, 0.14, 2.29]]}, {"site": "O1", "mean": -1.64, "tensor": [[-2.62, -0.13, -0.4], [-0.13, -1.11, 0.15], [0.18, 0.15, -1.2]]}, {"site": "O2", "mean": -1.65, "tensor": [[-1.39, 0.41, 0.31], [0.16, -1.96, -0.82], [0.08, -0.4, -1.62]]}, {"site": "O3", "mean": -1.69, "tensor": [[-1.33, 0.35, 0.36], [0.2, -2.03, -0.78], [0.17, -0.41, -1.7]]}]}, "structure": {"cell": {"a": 4.993, "b": 9.501, "c": 13.363, "beta": 95.75}, "sites": [["Li", "8f", 0.2081, 0.2536, 0.3196], ["Li", "8f", 0.2087, 0.0616, 0.8168], ["Te", "8f", 0.2428, 0.4032, 0.9137], ["O", "8f", 0.1321, 0.4054, 0.6076], ["O", "8f", 0.1789, 0.053, 0.6687], ["O", "8f", 0.1824, 0.2449, 0.1712]], "relaxed_in": "r²SCAN+rVV10", "starting_structure": "a calculated one from the Materials Project"}, "ground_state": {"method": "r²SCAN+rVV10", "program": "dft", "energy_above_hull_meV_per_atom": 0, "magnetic_order": "none"}, "notes_on_the_results": {"notes": ["Light that passes straight through the layers has indices of 1.767 and 1.780, which differ by 0.014."]}, "run_times": {"this_property": ["HSE06 single point (24 atoms, 9 k-points): 9 s on 16 vCPUs (Intel Xeon).", "HSE06 DFPT permittivity and Born charges with their ground state (24 atoms, 9 k-points, further k-points of its own for the field's response): 36 s on 16 vCPUs (AMD EPYC).", "Together these used 12 vCPU-minutes."]}}